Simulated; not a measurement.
{"formula": "LaBN", "space_group": "Cmcm", "property": "electric field gradients and quadrupole couplings", "method": {"name": "r²SCAN", "program": "dft", "known_error": "In our tests on 74 crystals, 83 quadrupole couplings of various elements lay typically 10% from the measured ones, and within 25% four times in five, though small ones can be far off."}, "notes": ["The gradients are for atoms at rest. Vzz is the tensor's principal value of largest size. A coupling is the size of eQVzz/h, for the isotope's tabulated quadrupole moment Q (Stone, IAEA, INDC(NDS)-0833, 2021)."], "caution": "Some of these results are doubtful; see the notes after them.", "structure": {"cell": {"a": 3.91, "b": 12.57, "c": 3.496}, "sites": [["La", "4c", 0, 0.1418, 0.25], ["B", "4c", 0, 0.4617, 0.25], ["N", "4c", 0, 0.3457, 0.25]], "relaxed_in": "r²SCAN", "starting_structure": "a calculated one, made by putting other elements into a structure from the Materials Project or the Crystallography Open Database and relaxing it with the learned potential PET-OMat"}, "values": {"sites": {"La": {"Vzz_1e21_V_per_m2": 11.7, "asymmetry": 0.19, "isotope": "139La", "quadrupole_coupling_size_MHz": 58.1, "highest_NQR_line_MHz": 12.4}, "B": {"Vzz_1e21_V_per_m2": -1.46, "asymmetry": 0.13, "Vzz_axis": "along b (towards a neighbouring N)", "isotope": "11B", "quadrupole_coupling_size_MHz": 1.43, "highest_NQR_line_MHz": 0.72}, "N": {"Vzz_1e21_V_per_m2": 1.13, "asymmetry": 0.63, "isotope": "14N", "quadrupole_coupling_size_MHz": 0.559, "highest_NQR_line_MHz": 0.508}}}, "ground_state": {"method": "r²SCAN", "program": "dft", "energy_above_hull_meV_per_atom": 65, "magnetic_order": "none"}, "notes_on_the_results": {"notes": ["By Löwdin's projections, B's p orbital along the axis of Vzz holds 0.78 electrons, and the two across it 0.78 each on average. These counts move charge from anions to cations, so they compare only between sites with like neighbours, and to about 0.03 electron. In our tests an imbalance of under 0.2 electron followed the gradient poorly.", "At La and N, a coarser mesh of k-points may change the gradient by up to a quarter, or by 0.04 × 10²¹ V/m² where it is small."]}, "run_times": {"this_property": ["r²SCAN single point with electric field gradients (6 atoms, 4,608 k-points): 11 s on 16 vCPUs (AMD EPYC).", "r²SCAN single point with electric field gradients (6 atoms, 2,240 k-points): 18 s on 4 vCPUs (AMD EPYC).", "r²SCAN single point (6 atoms, 1,080 k-points): 17 s on 4 vCPUs (AMD EPYC).", "Together these used 5.3 vCPU-minutes."]}}